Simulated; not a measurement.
{"material": "amorphous As₂₇Ge₂₇S₂₆Se₂₀", "nominal_atomic_percent": {"As": 27.0, "Ge": 27.0, "S": 26.0, "Se": 20.0}, "how_its_cells_were_made": "A learned potential (a NEP) cooled 6 melts of about 100 atoms (starting temperature 1200 K) at 0.7 K/ps, under 0.3 GPa, and another, PET-MAD, annealed them. VASP, in r²SCAN+rVV10 without spin, then relaxed each glass's atoms and volume at 0 K. The melts were cooled under a load, which was chosen to bring six trial glasses near their measured densities. So fast a quench leaves more disorder than a real glass has, and the composition may really crystallise or unmix.", "cell": "Number 3 of 6. One cell's values scatter about the glass's.", "atoms_in_the_cell": {"As": 26, "Ge": 26, "S": 25, "Se": 19}, "structure": {"method": "A learned potential's quench, last relaxed in r²SCAN+rVV10 by our DFT code.", "cubic_cell_side_angstrom": 13.655, "positions_angstrom": {"As": [[5.28, 9.28, 5.77], [2.46, 7.12, 8.13], [3.58, 2.07, 0.25], [4.11, 4.12, 12.6], [0.14, 12.94, 4.13], [8.91, 1.43, 12.12], [3.7, 7.93, 2.8], [11.97, 0.71, 7.31], [0.35, 7.44, 6.74], [9.42, 1.62, 9.62], [2.28, 11.28, 3.74], [4.65, 10.1, 3.5], [5.17, 7.3, 0.94], [5.2, 11.38, 1.02], [0.13, 13.29, 0.73], [9.07, 12.59, 12.09], [1.14, 0.89, 2.61], [3.31, 13.25, 2.56], [12.79, 11.64, 2.26], [4.57, 4.9, 1.28], [2.03, 12.15, 13.21], [3.69, 0.21, 5.01], [4.95, 3.62, 5.1], [11.64, 8.05, 1.46], [1.08, 10.18, 1.81], [7.02, 12.16, 4.5]], "Ge": [[12.05, 0.92, 12.98], [11.04, 7.94, 11.61], [3.54, 7.44, 11.69], [7.0, 12.64, 2.09], [6.64, 5.57, 9.29], [12.04, 8.09, 9.24], [12.28, 3.05, 8.27], [8.5, 8.02, 11.89], [7.36, 9.85, 0.3], [7.23, 7.04, 2.24], [10.22, 10.38, 7.82], [8.03, 8.77, 9.52], [5.0, 7.1, 4.71], [9.28, 12.89, 4.98], [3.11, 9.2, 6.92], [5.89, 3.12, 7.39], [10.05, 4.88, 2.55], [5.71, 1.0, 13.4], [2.58, 10.2, 10.33], [6.14, 0.84, 5.04], [1.35, 5.91, 0.29], [1.19, 1.45, 9.43], [2.43, 0.73, 12.23], [12.53, 5.96, 0.42], [12.21, 4.88, 5.25], [10.31, 1.99, 4.46]], "S": [[11.91, 5.89, 11.94], [6.75, 1.94, 11.65], [1.29, 9.2, 5.59], [1.98, 4.67, 12.16], [12.1, 10.42, 8.95], [11.98, 9.24, 13.23], [9.27, 1.14, 6.24], [2.46, 5.02, 2.04], [3.99, 5.55, 5.97], [7.01, 6.21, 4.29], [10.94, 6.31, 4.04], [0.8, 3.48, 8.61], [5.56, 12.55, 12.69], [1.65, 8.1, 10.03], [3.04, 2.37, 5.32], [10.86, 13.57, 9.13], [11.31, 12.54, 12.14], [0.38, 1.6, 11.61], [10.41, 0.14, 3.22], [2.06, 7.94, 13.42], [4.26, 9.73, 11.65], [6.94, 1.18, 1.6], [12.41, 2.73, 4.61], [11.33, 4.84, 7.29], [8.68, 5.76, 1.05]], "Se": [[10.82, 11.21, 5.67], [6.05, 7.78, 8.59], [8.24, 9.13, 2.47], [11.77, 3.86, 1.32], [8.65, 3.44, 3.76], [8.95, 11.8, 0.8], [0.46, 13.47, 7.96], [0.81, 5.53, 5.29], [9.79, 7.97, 7.91], [4.74, 4.14, 9.26], [3.38, 0.87, 10.04], [7.77, 5.73, 11.39], [6.04, 0.77, 7.56], [8.19, 11.08, 8.79], [11.1, 3.2, 10.32], [0.78, 11.39, 11.32], [0.02, 8.26, 2.83], [3.21, 11.15, 8.27], [7.91, 4.4, 7.66]]}}, "density": {"method": "The volume that VASP's r²SCAN+rVV10 gave after the learned potential's quench.", "known_error": "It was about 4% under the measured density in 32 chalcogenide glasses and films.", "g_per_cm3": 4.0}, "thermal_conductivity": {"method": "Calculated by the harmonic theory of Allen and Feldman, in r²SCAN+rVV10 without spin, by our plane-wave PAW DFT code. That relaxed the cell's atoms again at its volume, to 0.003 eV/Å, and found its force constants by perturbation theory, at 300 eV and Γ. They were interpolated to 4×4×4 wavevectors. The long-ranged forces of the Born charges are left out in this cell, where the filled and empty levels at that k-point, which may be a defect's, lie within 0.5 eV, and the levels there are smeared by 0.05 eV. A mode's diffusivity sums its couplings to the others by the heat flux, and we gave that sum's delta function a Gaussian's standard deviation of 0.54 meV, which is four spacings of the lower half of the modes. The modes have Bose–Einstein statistics, and the structure is frozen at every temperature. Anharmonicity, the long free paths of sound waves, any electrons' heat and a film's interfaces are left out.", "known_error": "It usually reads low, and it failed its check on changes. For about 35 chalcogenide glasses and films at room temperature, it gave a median of about 0.75 of the measured value, and 0.6 to 1.15 for eight in ten. Most bulk selenides read about 0.7, as did Ge₂Sb₂Te₅, the best-measured film, while one laboratory's films and two Te-rich glasses mostly read high. It followed the changes among bulk Ge–Ga–Se glasses, but among like tellurides it did worse than assuming none. Other temperatures are unchecked, and many such glasses soften or crystallise below 600 K.", "at_300_k_w_per_m_k": 0.187, "along_x_y_and_z_at_300_k_w_per_m_k": [0.168, 0.203, 0.191], "by_temperature_w_per_m_k": {"100 K": 0.166, "150 K": 0.178, "200 K": 0.183, "250 K": 0.186, "300 K": 0.187, "400 K": 0.189, "500 K": 0.19, "600 K": 0.19}}, "run_times": ["r²SCAN+rVV10 relaxation, perturbation theory and Allen–Feldman sums in our DFT code (96 atoms): 593 s on 16 vCPUs (AMD EPYC)."]}